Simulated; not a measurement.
{"title": "PH₂C(CH₃)₃(g) → PHC(CH₃)₃* + H*, at the two atoms of one dimer (bare Ga and bare P) on GaP(001)-2×4 with mixed dimers", "sort": "dissociative adsorption", "process": "epitaxy on GaP from the vapour, or its doping, pretreatment or contamination", "equation": "PH₂C(CH₃)₃(g) → PHC(CH₃)₃* + H*", "surface": "GaP(001)-2×4 with mixed dimers: one Ga–P dimer on a whole layer of paired Ga atoms. It is clean. The site is the two atoms of one dimer (Ga and P), which are bare. In the equation, * marks a group on the surface.", "molecules": ["tert-butylphosphine"], "series": [{"series": "dissociative adsorption, as the crystal changes (reaction: PH₂C(CH₃)₃(g) → PHC(CH₃)₃* + H*; face: (001)-2×4 with mixed dimers; cover of the other sites: none; site: the two atoms of one dimer)", "what_changes": "the crystal", "here": "GaP, at the two atoms of one dimer (bare Ga and bare P)"}, {"series": "dissociative adsorption, as the reaction changes (crystal: GaP; face: (001)-2×4 with mixed dimers; cover of the other sites: none; at the two atoms of one dimer (bare Ga and bare P))", "what_changes": "the reaction", "here": "PH₂C(CH₃)₃(g) → PHC(CH₃)₃* + H*"}, {"series": "dissociative adsorption, as the face changes (reaction: PH₂C(CH₃)₃(g) → PHC(CH₃)₃* + H*; crystal: GaP; cover of the other sites: none)", "what_changes": "the face", "here": "(001)-2×4 with mixed dimers, at the two atoms of one dimer (bare Ga and bare P)"}], "method": {"slab": "The slab has 7 atomic layers, and was built at the bulk's r²SCAN+rVV10 lattice constants. Its lowest two layers are held, as is the underside's ending of H on three dangling bonds in four. The top's reconstruction and cover were chosen, and weren't tested against others. For this record DFT relaxed all but the 56 held atoms of the slab's 124 (Ga₅₀P₅₀H₂₄), in a periodic cell of 15.38 by 15.38 Å at 90° (2.36 nm²) that is 27.5 Å high. Any DFT that went into making the slab beforehand, as for its lattice constants, was done in our DFT code, another plane-wave PAW code.", "dft": "Plane-wave PAW DFT in VASP 6.6.1, with a cutoff of 500 eV, the single k-point (0.25, 0.25), Gaussian smearing of 0.02 eV and a dipole correction. Each gas is one molecule in a box, at the same cutoff. The PAW datasets are VASP's C_GW_new, Ga_d, H_GW and P_h, whose projectors are applied in real space on slabs. Structures were converged on r²SCAN+rVV10's own forces, to 0.03 eV/Å unless a doubt says otherwise, by our optimiser, in which a learned potential only chooses the next point. Each energy is then a single point from a fresh start, with its total moment held at a whole number. Where a closed shell on a slab had orbitals that polarise easily, or a narrow gap, a start with opposed moments was tried too, and a triplet if that won, if the gap was narrow or, in r²SCAN+rVV10, if one atom had filled and empty levels close together. A molecule with a small gap was tried at other total moments. Other methods began from r²SCAN+rVV10's moments, and on a slab kept an open shell's total. The lowest state is given, and that search can miss a lower one. The values in HSE06-D3(BJ), rev-vdW-DF2 and RPBE are such single points on r²SCAN+rVV10's structures, and not those methods' own minima or saddles. RPBE has no dispersion term, so can put a state that dispersion binds, as it does a large adsorbed molecule, far too high. Short launches in RPBE start each run, seed its spins, and print the charges of r²SCAN+rVV10's orbitals, which they then hold still. Their energies and forces, of which VASP can warn, aren't used.", "search": "Paths were searched with the potential PET-MAD (PET-MAD-S 1.6, learned from r²SCAN without spin), with D3(BJ) added. From 2 choices of reacting atoms it relaxed 112 poses with the bonds half made, tried to climb from 16 of them to saddles, and drove the bonds from 10 other starts, and found 25 paths, repeats included. The choices were of these sorts: PHC(CH₃)₃ goes to the Ga atom and H to the P atom; PHC(CH₃)₃ goes to the P atom and H to the Ga atom. 3 of the lowest paths were then tried in DFT. The record gives one that runs downhill from the gas if there is one, and otherwise the lowest, preferring those without side reactions. Each saddle has a negative curvature in DFT, and was followed down on both sides. A lower path, or another reaction altogether, may exist. Any barrier between the gas and the path's start wasn't searched for in DFT.", "zero_point_terms": "They are harmonic, from the vibrations of 10 atoms at and around the reacting bonds, with all the others held. Each is for r²SCAN+rVV10's own states, and needn't suit a method whose value is between others. None is given for a value whose free molecule isn't wholly among those atoms. DFT's are from central differences of 0.03 Å, which soften the turning of an X–H, so that a free H₂'s or HF's reads up to about 200i cm⁻¹. "}, "known_errors": ["This sort of step missed our check against measurements. Against 3 measured activation energies of hydrides' and HCl's sticking on Si(001) and Ge(001), with zero-point terms added and the lowest of our mechanisms for each, r²SCAN+rVV10 was off by 0.33 eV on average (98% of their mean size), and too low in each. On the same structures the error was 0.26 eV (77%) in HSE06-D3(BJ), 0.21 eV (62%) in rev-vdW-DF2, 0.19 eV (57%) in RPBE. An apparent activation energy of sticking is only a rough measure of the saddle's energy from the gas. These checks, and any counts of repeated searches, are from calculations in our DFT code, another code. On our DFT code's structures for 81 cases, VASP's barriers and energies differed from that code's by a mean 0.016 eV in r²SCAN+rVV10 (1.4% of their mean size), by 0.009 eV or less in HSE06-D3(BJ) and RPBE (under 1%), and by 0.031 eV in rev-vdW-DF2 (3%). In the 38 quickest of 64 cases that were repeated whole, r²SCAN+rVV10's values differed by a median 0.013 eV (1%). But three of those searches ended with another path or site, and had values up to fourfold, or 1.5 eV, apart.", "In 94 random steps of this kind, a second search with two to four times the tries found a path more than 0.1 eV lower, or one with no barrier, in 6, where barriers averaged 1.0 eV. Six slower ones hadn't ended, and neither search can find a mechanism that wasn't among its routes.", "In our DFT code, a finer k-mesh moved barriers and reaction energies by under 0.01 eV on average (under 1%), and by 0.17 eV at most.", "Energies are electronic ones, extrapolated to no smearing, with no zero-point, thermal or entropy terms and no spin–orbit coupling. They hold for this slab and coverage, and the slab's size wasn't varied for this case."], "reacting_bonds": {"site_and_mechanism": "PHC(CH₃)₃ goes to the Ga atom and H to the P atom", "bonds_to_form": ["P125–Ga2", "H139–P3"], "bonds_to_break": ["P125–H139"]}, "outcome": "One saddle was found on the path.", "values": [{"quantity": "barrier", "definition": "The energy of the saddle less that of the path's start.", "eV": {"r²SCAN+rVV10": 1.07, "HSE06-D3(BJ)": 1.12, "rev-vdW-DF2": 1.01, "RPBE": 0.9}, "agreement": "The slab's 3 methods with dispersion span 0.11 eV, or 10% of r²SCAN+rVV10's value.", "zero_point_term_to_add_eV": {"r²SCAN+rVV10": -0.12}}, {"quantity": "saddle's energy from the gas", "definition": "The energy of the saddle less that of the reactants apart. It's negative where the saddle lies below the gas's level.", "eV": {"r²SCAN+rVV10": -0.06, "HSE06-D3(BJ)": -0.09, "rev-vdW-DF2": 0.04, "RPBE": 0.53}, "agreement": "The slab's 3 methods with dispersion disagree on the sign, and span 0.13 eV. RPBE, without dispersion, has the opposite sign to r²SCAN+rVV10."}, {"quantity": "reverse barrier", "definition": "The energy of the saddle less that of the path's end.", "eV": {"r²SCAN+rVV10": 0.99, "HSE06-D3(BJ)": 1.06, "rev-vdW-DF2": 0.96, "RPBE": 0.84}, "agreement": "The slab's 3 methods with dispersion span 0.10 eV, or 10% of r²SCAN+rVV10's value.", "zero_point_term_to_add_eV": {"r²SCAN+rVV10": -0.08}}, {"quantity": "adsorption energy", "definition": "The energy of the path's start less that of the reactants apart. It's negative where the gas binds, before it reacts. Only places near the reacting sites were searched.", "eV": {"r²SCAN+rVV10": -1.13, "HSE06-D3(BJ)": -1.21, "rev-vdW-DF2": -0.97, "RPBE": -0.37}, "agreement": "The slab's 3 methods with dispersion agree on the sign, and span 0.24 eV, or 21% of r²SCAN+rVV10's value. RPBE, without dispersion, has the same sign as r²SCAN+rVV10."}, {"quantity": "reaction energy", "definition": "The energy of the path's end less that of the reactants apart. It's negative where the step releases energy. The product is the minimum in which this path ends, and may not be the lowest.", "eV": {"r²SCAN+rVV10": -1.05, "HSE06-D3(BJ)": -1.16, "rev-vdW-DF2": -0.92, "RPBE": -0.31}, "agreement": "The slab's 3 methods with dispersion agree on the sign, and span 0.24 eV, or 23% of r²SCAN+rVV10's value. RPBE, without dispersion, has the same sign as r²SCAN+rVV10."}], "rate_constants": {"about": "log₁₀ of rates in s⁻¹ over one saddle at one site, by harmonic transition-state theory. Each takes its method's energies, and r²SCAN+rVV10's quantum vibrations of the atoms that the zero-point terms cover, with those under 50 cm⁻¹ raised to that. The spread is that of the methods with dispersion. It isn't the whole error, since tunnelling, other paths, anharmonic motion and the other atoms' entropy are left out. None is given where a barrier is too low for the theory, or from a molecule that the method binds by under 3kT. They haven't been checked against measurements, and aren't rates of growth or etching.", "tables": [{"of": "From the path's start over the saddle. The molecule can desorb instead, so this doesn't rank gases by how readily they react.", "rates": [{"celsius": 400, "log10_per_second": {"r²SCAN+rVV10": 5.6, "HSE06-D3(BJ)": 5.2, "rev-vdW-DF2": 6.1, "RPBE": 6.9}, "spread_in_decades": 0.9}, {"celsius": 550, "log10_per_second": {"r²SCAN+rVV10": 6.9, "HSE06-D3(BJ)": 6.7, "rev-vdW-DF2": 7.3, "RPBE": 8.0}, "spread_in_decades": 0.6}, {"celsius": 700, "log10_per_second": {"r²SCAN+rVV10": 7.9, "HSE06-D3(BJ)": 7.6, "rev-vdW-DF2": 8.2, "RPBE": 8.8}, "spread_in_decades": 0.6}]}, {"of": "Backwards from the path's end over the saddle.", "rates": [{"celsius": 400, "log10_per_second": {"r²SCAN+rVV10": 5.9, "HSE06-D3(BJ)": 5.4, "rev-vdW-DF2": 6.2, "RPBE": 7.1}, "spread_in_decades": 0.8}, {"celsius": 550, "log10_per_second": {"r²SCAN+rVV10": 7.2, "HSE06-D3(BJ)": 6.8, "rev-vdW-DF2": 7.4, "RPBE": 8.1}, "spread_in_decades": 0.6}, {"celsius": 700, "log10_per_second": {"r²SCAN+rVV10": 8.1, "HSE06-D3(BJ)": 7.7, "rev-vdW-DF2": 8.3, "RPBE": 8.9}, "spread_in_decades": 0.6}]}]}, "notes": ["HSE06-D3(BJ)'s exact exchange is on VASP's coarser grid (PRECFOCK = Fast). "], "states": {"about": "All of these are r²SCAN+rVV10's, unless a key names another method. An atom's number is its place in the cell, and a bonded neighbour is any atom within about 1.3 times the sum of the covalent radii, which at a saddle can be a mere contact. Energies count from the surface before the step, with any arriving gas far away. An imaginary wavenumber is from DFT's curvature along a direction that the optimiser's model gave, so its size is roughly a lower limit. Stiff vibrations are the harmonic ones above 1300 cm⁻¹, of the atoms around the reacting bonds alone. A slab's gap and edges are those of the whole thin slab at its k-points, surface states and underside included, so they aren't the material's own. Those points omit Γ, so they can overstate even the slab's gap, and serve only to compare states. Where a molecule has no bound empty level, its LUMO is a state of its box. The dipole is the whole cell's, and is positive where its positive end is on top. Bader's charges are from VASP's smooth valence density, in basins that critic2 found, and in tests lay up to 0.23 e from those of our DFT code (about 6% of Si's, and 10% of H's). ", "in_order": [{"state": "the surface before the step", "is": "a minimum", "bonded_neighbours_Å": {"Ga2": "P3 2.37, Ga11 2.51, Ga10 2.51", "P3": "Ga2 2.37, Ga15 2.38, Ga14 2.39"}, "bader_charges_e": {"Ga2": 0.41, "P3": -0.76}, "gap_eV": {"r²SCAN+rVV10": 1.48, "HSE06-D3(BJ)": 1.94}, "band_edges_from_the_vacuum_eV": {"r²SCAN+rVV10": {"highest_filled": -4.89, "lowest_empty": -3.41}, "HSE06-D3(BJ)": {"highest_filled": -5.05, "lowest_empty": -3.12}}, "dipole_e_Å": -0.3}, {"state": "the arriving gas", "is": "a molecule of PC₄H₁₁", "lengths_Å": {"P125–H139": 1.42}, "stiff_vibrations_per_cm": [2362, 2371], "bonded_neighbours_Å": {"P125": "H139 1.42, H140 1.42, C126 1.88", "H139": "P125 1.42"}, "bader_charges_e": {"P125": 1.29, "H139": -0.46}, "homo_lumo_gap_eV": {"r²SCAN+rVV10": 5.78, "HSE06-D3(BJ)": 6.06}}, {"state": "the path's start", "is": "a minimum", "energy_eV": -1.13, "lengths_Å": {"P125–Ga2": 2.43, "H139–P3": 3.63, "P125–H139": 1.41}, "stiff_vibrations_per_cm": [2413, 2429], "bonded_neighbours_Å": {"Ga2": "P3 2.42, P125 2.43, Ga11 2.51, Ga10 2.52", "P3": "Ga15 2.38, Ga14 2.38, Ga2 2.42", "P125": "H139 1.41, H140 1.41, C126 1.85, Ga2 2.43", "H139": "P125 1.41"}, "bader_charges_e": {"Ga2": 0.43, "P3": -0.79, "P125": 1.34, "H139": -0.45, "sum over the atoms from the gas": 0.16}, "gap_eV": {"r²SCAN+rVV10": 1.49, "HSE06-D3(BJ)": 1.95}, "dipole_e_Å": 0.57}, {"state": "the saddle", "is": "a saddle", "energy_eV": -0.06, "lengths_Å": {"P125–Ga2": 2.38, "H139–P3": 1.74, "P125–H139": 1.71}, "angles_deg": {"H139–P125–Ga2": 79, "P125–H139–P3": 126}, "imaginary_wavenumber_per_cm": 876, "stiff_vibrations_per_cm": [2395], "bonded_neighbours_Å": {"Ga2": "P125 2.38, P3 2.47, Ga11 2.50, Ga10 2.51", "P3": "H139 1.74, Ga15 2.40, Ga14 2.40, Ga2 2.47", "P125": "H140 1.42, H139 1.71, C126 1.88, Ga2 2.38", "H139": "P125 1.71, P3 1.74"}, "bader_charges_e": {"Ga2": 0.43, "P3": -0.7, "P125": 0.67, "H139": 0.04, "sum over the atoms from the gas": -0.05}, "gap_eV": {"r²SCAN+rVV10": 1.45, "HSE06-D3(BJ)": 1.91}, "dipole_e_Å": 0.17}, {"state": "the path's end", "is": "a minimum", "energy_eV": -1.05, "lengths_Å": {"P125–Ga2": 2.34, "H139–P3": 1.42, "P125–H139": 3.45}, "stiff_vibrations_per_cm": [2335, 2398], "bonded_neighbours_Å": {"Ga2": "P125 2.34, P3 2.51, Ga10 2.53, Ga11 2.54", "P3": "H139 1.42, Ga15 2.42, Ga14 2.42, Ga2 2.51", "P125": "H140 1.43, C126 1.89, Ga2 2.34", "H139": "P3 1.42"}, "bader_charges_e": {"Ga2": 0.47, "P3": -0.11, "P125": 0.56, "H139": -0.43, "sum over the atoms from the gas": -0.71}, "gap_eV": {"r²SCAN+rVV10": 1.45, "HSE06-D3(BJ)": 1.92}, "dipole_e_Å": -0.34}]}, "structures": {"about": "Positions in Å of the reacting groups and the atoms that hold them, with the vacuum along +z. The slab is periodic in its plane, so two bonded atoms may be printed a cell apart. The minima and saddles are r²SCAN+rVV10's.", "the path's start": "Ga2 7.75 6.71 14.96; P3 7.75 9.13 15.11; Ga10 5.69 5.84 13.80; Ga11 9.81 5.85 13.81; Ga14 5.95 9.54 13.60; Ga15 9.55 9.52 13.60; P125 7.68 6.43 17.37; C126 7.54 4.78 18.19; C127 7.39 4.96 19.70; H128 7.31 3.97 20.18; H129 8.25 5.47 20.14; H130 6.49 5.52 19.96; C131 6.30 4.09 17.61; H132 6.19 3.10 18.07; H133 5.39 4.66 17.80; H134 6.40 3.93 16.53; C135 8.80 3.99 17.86; H136 8.72 2.98 18.29; H137 8.94 3.87 16.79; H138 9.69 4.47 18.28; H139 6.63 7.17 17.95; H140 8.77 7.03 18.06", "the saddle": "Ga2 7.75 6.58 15.05; P3 7.76 9.05 14.96; Ga10 5.70 5.83 13.81; Ga11 9.78 5.84 13.81; Ga14 5.85 9.54 13.60; Ga15 9.67 9.54 13.60; P125 7.65 7.13 17.36; C126 6.89 5.97 18.63; C127 7.12 6.54 20.02; H128 6.65 5.89 20.77; H129 8.18 6.60 20.26; H130 6.68 7.54 20.13; C131 5.40 5.88 18.32; H132 4.91 5.21 19.04; H133 4.91 6.86 18.39; H134 5.22 5.49 17.31; C135 7.54 4.59 18.49; H136 7.10 3.90 19.22; H137 7.38 4.16 17.50; H138 8.62 4.63 18.67; H139 7.52 8.68 16.65; H140 9.00 7.17 17.79", "the path's end": "Ga2 7.74 6.51 15.27; P3 7.75 8.98 14.85; Ga10 5.77 5.83 13.84; Ga11 9.73 5.84 13.85; Ga14 5.78 9.56 13.56; Ga15 9.72 9.54 13.56; P125 7.52 6.60 17.60; C126 7.72 4.82 18.17; C127 7.79 4.84 19.70; H128 7.87 3.82 20.09; H129 8.67 5.40 20.05; H130 6.90 5.30 20.14; C131 6.47 4.05 17.73; H132 6.52 3.02 18.10; H133 5.56 4.52 18.12; H134 6.40 4.00 16.64; C135 8.98 4.15 17.62; H136 9.06 3.12 18.00; H137 8.96 4.09 16.53; H138 9.88 4.69 17.92; H139 7.76 9.69 16.07; H140 8.86 7.02 17.83"}, "run_times": ["relaxations with the learned potential PET-MAD and D3(BJ) (124 atoms): 49 s on 8 vCPUs (AMD EPYC).", "search for the step's paths with the learned potential PET-MAD and D3(BJ) (140 atoms): 3,523 s on 16 vCPUs (AMD EPYC).", "r²SCAN+rVV10 relaxation in VASP, with the learned potential PET-MAD choosing the steps, 4 runs (124 to 140 atoms): 1,404 to 3,273 s each on 32 vCPUs (AMD EPYC, Intel Xeon).", "r²SCAN+rVV10 single point in VASP, after a rough start in RPBE, 7 runs (124 to 140 atoms): 683 to 1,250 s each on 32 vCPUs (AMD EPYC, Intel Xeon).", "r²SCAN+rVV10 relaxation of a molecule in VASP, with the learned potential PET-MAD choosing the steps (16 atoms): 2,331 s on 8 vCPUs (AMD EPYC).", "r²SCAN+rVV10 single point of a molecule in VASP, after a rough start in RPBE (16 atoms): 212 s on 8 vCPUs (Intel Xeon).", "r²SCAN+rVV10 search for saddles and their ends in VASP, with the learned potential PET-MAD choosing the steps (140 atoms): 33,336 s on 32 vCPUs (AMD EPYC).", "rev-vdW-DF2 single point of a molecule in VASP, after a rough start in RPBE (16 atoms): 79 s on 8 vCPUs (AMD EPYC).", "RPBE single point of a molecule in VASP, after a rough start in RPBE (16 atoms): 47 s on 8 vCPUs (AMD EPYC).", "HSE06-D3(BJ) single point of a molecule in VASP, after a rough start in RPBE (16 atoms): 49 s on 8 vCPUs (AMD EPYC).", "rev-vdW-DF2 single point in VASP, after a rough start in RPBE, 4 runs (124 to 140 atoms): 640 to 1,279 s each on 16 vCPUs (AMD EPYC, Intel Xeon).", "RPBE single point in VASP, after a rough start in RPBE, 4 runs (124 to 140 atoms): 526 to 839 s each on 16 vCPUs (AMD EPYC, Intel Xeon).", "HSE06-D3(BJ) single point in VASP, after a rough start in RPBE, 4 runs (124 to 140 atoms): 2,403 to 4,018 s each on 32 vCPUs (AMD EPYC, Intel Xeon).", "r²SCAN+rVV10 force constants by finite differences in VASP, 4 runs (124 to 140 atoms): 11,598 to 28,700 s each on 32 vCPUs (AMD EPYC, Intel Xeon).", "r²SCAN+rVV10 force constants by finite differences in VASP (16 atoms): 1,170 s on 8 vCPUs (AMD EPYC)."]}